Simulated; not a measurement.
{"formula": "Ag2CrO4", "space_group": "Pnma", "property": "relaxed structure and ground state", "method": {"name": "BEEF-vdW", "program": "VASP 6.6.1", "in_general": "The crystal is relaxed with density functional theory in VASP, a plane-wave PAW code, using BEEF-vdW, a nonlocal van der Waals functional that was trained on molecules, solids and surfaces, with spin. DFT starts from a learned potential's guess (PET-MAD or PET-OMat) where that lies near the starting structure, and from the starting structure too where the guess goes far. A few collinear magnetic orders are tried wherever a moment survives, and the relaxation keeps the starting symmetry unless such an order lowers it. All this is at 0 K, for perfectly ordered crystals, without zero-point energy, spin–orbit coupling or a Hubbard U. VASP gives the energies, forces and stresses, and our own optimiser moves the atoms and the cell, with the stress corrected for the finite cutoff."}, "structure": {"cell": {"a": 10.371, "b": 7.104, "c": 5.771}, "sites": [["Ag", "4a", 0, 0, 0], ["Ag", "4c", 0.1435, 0.25, 0.5168], ["Cr", "4c", 0.3185, 0.25, 0.0384], ["O", "4c", 0.1586, 0.25, 0.0962], ["O", "4c", 0.3456, 0.25, 0.7556], ["O", "8d", 0.1146, 0.5589, 0.6567]], "relaxed_in": "BEEF-vdW", "starting_structure": "a measured one from the Crystallography Open Database", "before_relaxation": {"space_group": "Pnma", "cell": {"a": 10.063, "b": 7.029, "c": 5.54}, "sites": [["Ag", "4a", 0, 0, 0], ["Ag", "4c", 0.134, 0.25, 0.4967], ["Cr", "4c", 0.3161, 0.25, 0.0161], ["O", "4c", 0.1506, 0.25, 0.0677], ["O", "4c", 0.3502, 0.25, 0.7211], ["O", "8d", 0.1155, 0.5647, 0.6417]]}}, "values": {"volume_Å3_per_atom": 15.18, "density_g_per_cm3": 5.18, "formation_energy_eV_per_atom": -1.119, "band_gap_eV": 1.57, "least_direct_gap_eV": 1.6, "magnetic_order": "none"}, "measured": ["Measured at an unlisted temperature: a = 10.063 Å, b = 7.029 Å and c = 5.540 Å (Hackert and Jacobson, Journal of Solid State Chemistry, 1971; COD 1509782). The relaxed volume is 8.5% larger. In the measured cell, the relaxed fractional coordinates put every atom within 0.20 Å of its measured place."], "notes_on_the_results": {"notes": ["Relaxed Ag₂CrO₄: space group Pnma, 28 atoms in the primitive cell, 15.18 Å³ per atom, 5.18 g/cm³", "Neighbours: Ag1 has 6 O (2 at 2.35, 2 at 2.48 and 2 at 2.81 Å) [AgO₆ octahedron, uneven bonds]. Ag2 has 4 O (2 at 2.36, 1 at 2.43 and 1 at 2.51 Å) [AgO₄, with angles of 85, 110, 120 and 137°]. Cr has 4 O (1 at 1.66, 2 at 1.67 and 1 at 1.69 Å) [CrO₄ tetrahedron]. O1 has 1 Cr at 1.69 Å and 3 Ag (1 at 2.43 and 2 at 2.48 Å). O2 has 1 Cr at 1.66 Å and 3 Ag (1 at 2.51 and 2 at 2.81 Å). O3 has 1 Cr at 1.67 Å and 2 Ag at 2.35 and 2.36 Å. The shortest Ag–Cr distance is 3.30 Å and Ag–Ag 3.55 Å.", "DFT ends in this structure both from the starting structure and from a learned potential's guess.", "Formation energy: −1.119 eV per atom, from fcc Ag (space group Fm-3m), antiferromagnetic bcc Cr (space group Im-3m) and O₂ molecules.", "Magnetism: no moments survive from a start with parallel spins.", "Band gap (BEEF-vdW): 1.57 eV, indirect, from Γ to a point near k = (0, 0, 0.4). The least direct gap is 1.60 eV, at a point near k = (0, 0, 0.33). Here k is in the reciprocal axes of the conventional cell."]}, "run_times": {"this_calculation": ["The learned potential PET-OMat, first guess at the structure, which DFT may not use (28 atoms): 11 s on 4 vCPUs (AMD EPYC).", "VASP, BEEF-vdW single point, 3 runs (28 atoms): from 3.4 min (18 k-points, spin-polarised, light settings) to 6.5 min (48 k-points) on 32 vCPUs (AMD EPYC), summing to 15 min.", "The learned potential PET-OMat, finite-difference Hessian to precondition DFT's relaxation, 2 runs (28 atoms): 9 to 15 s each on 4 vCPUs.", "VASP, BEEF-vdW relaxation, 2 runs (28 atoms): 11 min (18 k-points, 4 steps) and 16 min (12 k-points, 6 steps) on 32 vCPUs (AMD EPYC).", "VASP, BEEF-vdW single point with band energies (28 atoms, 24 k-points, bands at 73 k-points): 22 min on 32 vCPUs (AMD EPYC).", "Together these used 34 vCPU-hours."]}}